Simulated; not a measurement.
{"formula": "Rb(H2SeO3)(HSeO3)", "space_group": "P2_12_12_1", "property": "effective masses", "method": {"name": "r²SCAN without spin–orbit coupling or phonons, as the bare bands' conductivity masses, averaged over each edge's carriers at 300 K", "program": "The DFT code and BoltzTraP2 26.3.1"}, "notes": ["A carrier's mass is the harmonic mean over directions.", "The distance to the next band is the least at one k-point, among the states within 0.1 eV of the edge.", "Values are capped at 50 mₑ. A heavier mass is only rough, and the interpolation's noise can make it far too light.", "Coordinates of k are in the reciprocal axes of the conventional cell.", "The remaining notes are on the crystal's structure and ground state.", "The gap in r²SCAN is typically 20 to 30% too narrow, by our tests."], "caution": "Some of these results are doubtful; see the notes after them.", "structure": {"cell": {"a": 5.941, "b": 6.268, "c": 17.84}, "sites": [["Rb", "4a", 0.016, 0.0224, 0.3341], ["H", "4a", 0.0269, 0.2485, 0.7174], ["H", "4a", 0.1502, 0.0416, 0.1375], ["H", "4a", 0.2275, 0.7041, 0.5158], ["Se", "4a", 0.0215, 0.9171, 0.9945], ["Se", "4a", 0.0378, 0.4476, 0.8557], ["O", "4a", 0.0276, 0.4461, 0.4129], ["O", "4a", 0.055, 0.72, 0.8311], ["O", "4a", 0.1742, 0.3234, 0.7879], ["O", "4a", 0.2053, 0.5654, 0.5444], ["O", "4a", 0.2389, 0.9025, 0.6773], ["O", "4a", 0.2437, 0.0721, 0.9769]], "relaxed_in": "r²SCAN", "starting_structure": "a measured one from the Crystallography Open Database"}, "values": {"electron_mass_mₑ": 8.8, "electron_masses_by_direction_mₑ": {"along a": 6.5, "along b": 8.7, "along c": 14}, "electron_density_of_states_mass_mₑ": 9.0, "effective_density_of_conduction_states_at_300_K_per_cm3": 6.8e+20, "conduction_bottom_at": "Γ", "distance_to_the_next_conduction_band_eV": 0.0, "hole_mass_mₑ": 6.8, "hole_masses_by_direction_mₑ": {"along a": 3.7, "along b": 5.8, "along c": "over 50"}, "hole_density_of_states_mass_mₑ": 7.8, "effective_density_of_valence_states_at_300_K_per_cm3": 5.4e+20, "valence_top_at": "zone-boundary point k = (0, 0.5, 0)", "distance_to_the_next_valence_band_eV": 0.0}, "ground_state": {"method": "r²SCAN", "program": "dft", "energy_above_hull_meV_per_atom": 0, "magnetic_order": "none"}, "notes_on_the_results": {"notes": ["Holes, whose edge lies at the zone-boundary point k = (0, 0.5, 0): 3.71 mₑ along a, 5.85 along b and 870 along c, with a harmonic mean of 6.79. Their density-of-states mass, with all bands and valleys, is 7.77 mₑ. Two bands meet at the edge, to within 5 meV.", "The remaining notes are on the crystal's structure and ground state.", "Learned potentials relaxed some other structures of this formula and put them higher, and DFT didn't calculate them, so one may still be lower."], "on_the_method": {"known_error": "We have no test on bands as narrow as its electrons' and holes', whose masses depend strongly on the functional, and whose real carriers often hop as small polarons."}}, "run_times": {"this_property": ["r²SCAN single point with band energies, 5 runs (48 atoms, 18 k-points): from 32 s (bands at 27 k-points) to 3.9 min (bands at 320 k-points) on 16 vCPUs (AMD EPYC), summing to 11 min.", "r²SCAN single point with band energies (48 atoms, 18 k-points, bands at 1 k-point): 43 s on 4 vCPUs (AMD EPYC).", "BoltzTraP2, band interpolation and Boltzmann transport (48 atoms, 9 bands, 255 irreducible k-points): 3 s on 4 vCPUs (AMD EPYC).", "Together these used 3.1 vCPU-hours."]}}